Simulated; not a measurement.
{"formula": "Ta4Nb3Co6", "space_group": "R-3m", "property": "magnetic moments under pressure", "method": {"name": "r²SCAN, from cells of slightly less and more volume with the shape and atoms relaxed, at 0 K", "program": "dft", "known_error": "In our tests of r²SCAN on three strongly magnetic metals, the net moment's fall with pressure was within 12% of the measured one in two of them, but three times too small in YFe₂, and in 29 crystals whose d ln m/d ln V was 1 or more, another meta-GGA found no magnetic order in half, and typically differed by a factor of two in the rest."}, "notes": ["The values leave out spin–orbit coupling.", "The remaining notes are on the crystal's structure and ground state.", "r²SCAN puts the magnetic metals Cr, Fe and Co too low in energy beside many of their compounds, so one that has been made can seem unstable, most of all where that element is among its competing phases."], "caution": "Some of these results are doubtful; see the notes after them.", "structure": {"cell": {"a": 4.963, "c": 25.958}, "sites": [["Ta", "6c", 0, 0, 0.1654], ["Ta", "6c", 0, 0, 0.3471], ["Nb", "3a", 0, 0, 0], ["Nb", "6c", 0, 0, 0.4514], ["Co", "18h", 0.1623, 0.8377, 0.7446]], "relaxed_in": "r²SCAN", "starting_structure": "a calculated one from the Open Quantum Materials Database"}, "values": {"log_moment_slope_with_log_volume": 9.59, "hydrostatic_bulk_modulus_GPa": 188}, "ground_state": {"method": "r²SCAN", "program": "dft", "energy_above_hull_meV_per_atom": 54, "magnetic_order": "ferrimagnetic", "kind_of_order_is_decided_in_this_method": false}, "notes_on_the_results": {"notes": ["With 0.5% less and more volume (steps of 0.005 in ln V), and the shape and atoms relaxed, in the same magnetic order, the pressure changes by +0.947 and −0.928 GPa, which is a bulk modulus of 188 GPa. Each 1% of volume changes a by 0.32% and c by 0.36%.", "The integral of the spin density's size, which is 0.46 μB per atom, changes by −4.89% when squeezed and by +4.69% when stretched, so d ln m/d ln V is 9.59. The net moment changes by −0.0873 and +0.0908 μB per formula unit.", "The usual steps of 2%, with a looser tolerance on the forces, were set aside, since their modulus differed from the one that their energies imply. The cause may be numerical, but these results may also hold only for small changes of volume.", "Its elastic constants didn't settle whether the structure is mechanically stable, and these results are for it with its symmetry kept.", "The three cells that give the values were all relaxed in the DFT code. The run times, inputs and messages also cover those of the larger steps.", "The remaining notes are on the crystal's structure and ground state.", "Another structure of this formula, one from OQMD in space group R-3m too but with its atoms arranged differently, lies 9 meV per atom below the crystal.", "The magnetic order is undecided, since the lowest states are too close to rank with confidence. DFT often gives a metal weak moments that the real one lacks, so this one's may not be real.", "In its magnetic order, a distortion strains the crystal by up to 0.8%, which is averaged out in the structure that is given."]}, "run_times": {"this_property": ["r²SCAN relaxation in a fixed cell, 11 runs (13 atoms, 500 k-points, spin-polarised): from 47 s to 5.2 min (both of those: 3 steps) on 16 vCPUs, summing to 16 min.", "r²SCAN relaxation in a fixed cell, 5 runs (13 atoms, 500 k-points, spin-polarised): from 76 s to 3.6 min (both of those: 3 steps) on 16 vCPUs (Intel Xeon), summing to 9.5 min.", "Together these used 6.9 vCPU-hours."]}}